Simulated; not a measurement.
{"title": "Ligand's substitution by a radical, on β-Si₃N₄(0001) with 6.0 NH₂ and 6.0 NH per nm²: first SiH(NMe₂)₃ binds at N–H and loses NMe₂ as HNMe₂; and in this step the radical NH₂ replaces the grafted group's H, which leaves as a radical", "sort": "ligand's substitution by a radical", "process": "Steps of this sort occur in a plasma's half-cycle of atomic layer deposition. These molecules and this surface are one of many combinations that were calculated for comparison, and need not be a working process.", "equation": "N–SiH(NMe₂)₂* + NH₂ → N–Si(NH₂)(NMe₂)₂* + H", "notation": "A star marks what is bound to the surface. The atoms before a grafted atom count the surface's hydrogens that its ligands have taken, and it may be bonded to more. NMe₂ is dimethylamido.", "surface": "β-Si₃N₄(0001) with 6.0 NH₂ and 6.0 NH per nm², carrying the product of N–H* + SiH(NMe₂)₃ → N–SiH(NMe₂)₂* + HNMe₂. Its Si atom is bonded to one NH of the face's own", "molecules": ["SiH(NMe₂)₃, tris(dimethylamino)silane (3DMAS)", "NH₂, amino radical"], "series": [{"series": "on β-Si₃N₄(0001) with 6.0 NH₂ and 6.0 NH per nm²: first SiH(NMe₂)₃ binds at N–H and loses NMe₂ as HNMe₂; and in this step the radical NH₂ replaces the grafted group's L, which leaves as a radical", "what_changes": "which ligand L reacts", "here": "H"}, {"series": "on β-Si₃N₄(0001) with 6.0 NH₂ and 6.0 NH per nm²: first SiH(NMe₂)₃ binds at N–H and loses NMe₂ as HNMe₂; and in this step the radical R replaces the grafted group's H, which leaves as a radical", "what_changes": "the radical R", "here": "NH₂"}], "method": {"slab": "The slab was cut from the bulk crystal, with five atomic planes. Its lowest layers are held at the bulk's places, and their cut bonds are capped with H. Its top was annealed with the learned potential PET-MAD-S 1.6, and r²SCAN+rVV10 then chose among several forms. The cell has r²SCAN+rVV10's own lattice constants. The crystal's own narrow channels run straight through the slab, to its held back. For this record DFT relaxed all but the 60 held atoms of the slab's 178 (Si₄₆C₄H₅₇N₇₁), in a periodic cell of 13.16 by 13.16 Å at 120° (1.50 nm²) that is 25 Å high. Any DFT that went into making the slab beforehand, as for its lattice constants, was done in our DFT code, another plane-wave PAW code.", "dft": "Plane-wave PAW DFT in VASP 6.6.1, with a cutoff of 500 eV, the Γ point alone, Gaussian smearing of 0.01 eV and a dipole correction. Each gas is one molecule in a box, at the same cutoff. The PAW datasets are VASP's C_GW_new, H_GW, N_GW_new and Si, whose projectors are applied in real space on slabs. Structures were converged on r²SCAN+rVV10's own forces, to 0.03 eV/Å unless a doubt says otherwise, by our optimiser, in which a learned potential only chooses the next point, or for some of this step's minima by a preconditioned L-BFGS on DFT's forces alone. Each energy is then a single point from a fresh start, with its total moment held at a whole number. Where a closed shell on a slab had orbitals that polarise easily, or a narrow gap, a start with opposed moments was tried too, and a triplet if that won, if the gap was narrow or, in r²SCAN+rVV10, if one atom had filled and empty levels close together. A molecule with a small gap was tried at other total moments. Other methods began from r²SCAN+rVV10's moments, and on a slab kept an open shell's total. The lowest state is given, and that search can miss a lower one. The values in HSE06-D3(BJ), rev-vdW-DF2 and RPBE are such single points on r²SCAN+rVV10's structures, and not those methods' own minima or saddles. RPBE has no dispersion term, so can put a state that dispersion binds, as it does a large adsorbed molecule, far too high. Short launches in RPBE start each run, seed its spins, and print the charges of r²SCAN+rVV10's orbitals, which they then hold still. Their energies and forces, of which VASP can warn, aren't used.", "search": "Paths were searched with the potential PET-MAD (PET-MAD-S 1.6, learned from r²SCAN without spin), with D3(BJ) added. From 1 choice of reacting atoms it relaxed 224 poses with the bonds half made, tried to climb from 32 of them to saddles, and drove the bonds from 20 other starts, and found 8 paths, repeats included. One of the lowest paths was then tried in DFT. A path, or another reaction altogether, may exist.", "zero_point_terms": "They are harmonic, from the vibrations of 9 atoms at and around the reacting bonds, with all the others held. Each is for r²SCAN+rVV10's own states, and needn't suit a method whose value is between others. DFT's are from central differences of 0.03 Å, which soften the turning of an X–H, so that a free H₂'s or HF's reads up to about 200i cm⁻¹. "}, "known_errors": ["This sort of step hasn't been checked against measurements. Where 17 of our saddles' energies from the gas were set against experiments, mostly for small molecules on silicon and metals, r²SCAN+rVV10 was off by 0.38 eV on average (70% of their mean size), and too low in 16. On the same structures the error was 0.30 eV (55%) in rev-vdW-DF2, 0.28 eV (51%) in RPBE. These checks, and any counts of repeated searches, are from calculations in our DFT code, another code. On our DFT code's structures for 81 cases, VASP's barriers and energies differed from that code's by a mean 0.016 eV in r²SCAN+rVV10 (1.4% of their mean size), by 0.009 eV or less in HSE06-D3(BJ) and RPBE (under 1%), and by 0.031 eV in rev-vdW-DF2 (3%). In the 38 quickest of 64 cases that were repeated whole, r²SCAN+rVV10's values differed by a median 0.013 eV (1%). But three of those searches ended with another path or site, and had values up to fourfold, or 1.5 eV, apart.", "In 97 random steps of this kind, searched with one potential, a second search with twice the tries found a path more than 0.1 eV lower, or one with no barrier, in 16, where barriers averaged 0.9 eV. Three slower ones hadn't ended, and neither search can find a mechanism that wasn't among its routes.", "In our DFT code, a finer k-mesh moved barriers and reaction energies by under 0.01 eV on average (under 1%), and by 0.17 eV at most.", "Energies are electronic ones, extrapolated to no smearing, with no zero-point, thermal or entropy terms and no spin–orbit coupling. They hold for this slab and coverage, and the slab's size wasn't varied for this case."], "doubts": ["Some of these results are doubtful; see the notes after them."], "reacting_bonds": {"where_the_product's_search_began": "at the grafted Si", "bonds_to_form": ["Si159–N179"], "bonds_to_break": ["Si159–H160"]}, "outcome": "No path for this step was found, so the barrier is unknown. One search ended thus: “The search hadn't ended after 186 DFT calculations.” The product is the lowest that a separate search with the potential found, relaxed by DFT.", "values": [{"quantity": "barrier", "definition": "No path was found.", "eV": null}, {"quantity": "adsorption energy, with the surface already a radical", "definition": "The energy of the adsorbed complex less that of the reactants apart. In that state the surface already has unpaired spins, so the gas isn't merely adsorbed. Only places near the reacting sites were searched.", "eV": {"r²SCAN+rVV10": -0.61, "HSE06-D3(BJ)": -0.39, "rev-vdW-DF2": -0.71, "RPBE": -0.07}, "agreement": "The slab's 3 methods with dispersion agree on the sign, and span 0.32 eV, or 52% of r²SCAN+rVV10's value. RPBE, without dispersion, has the same sign as r²SCAN+rVV10.", "zero_point_term_to_add_eV": {"r²SCAN+rVV10": 0.19}}, {"quantity": "reaction energy", "definition": "The energy of the products apart less that of the reactants apart. It's negative where the step releases energy.", "eV": {"r²SCAN+rVV10": -0.7, "HSE06-D3(BJ)": -0.76, "rev-vdW-DF2": -0.66, "RPBE": -0.3}, "agreement": "The slab's 3 methods with dispersion agree on the sign, and span 0.10 eV, or 14% of r²SCAN+rVV10's value. RPBE, without dispersion, has the same sign as r²SCAN+rVV10.", "zero_point_term_to_add_eV": {"r²SCAN+rVV10": -0.02}}], "notes": ["HSE06-D3(BJ)'s exact exchange is on VASP's coarser grid (PRECFOCK = Fast). "], "states": {"about": "All of these are r²SCAN+rVV10's, unless a key names another method. An atom's number is its place in the cell, and a bonded neighbour is any atom within about 1.3 times the sum of the covalent radii, which at a saddle can be a mere contact. Energies count from the surface before the step, with any arriving gas far away. Stiff vibrations are the harmonic ones above 1300 cm⁻¹, of the atoms around the reacting bonds alone. An atom's moment is that within its Voronoi cell. A slab's gap and edges are those of the whole thin slab at its k-points, surface states and underside included, so they aren't the material's own. Where a molecule has no bound empty level, its LUMO is a state of its box. The dipole is the whole cell's, and is positive where its positive end is on top. Bader's charges are from VASP's smooth valence density, in basins that critic2 found, and in tests lay up to 0.23 e from those of our DFT code (about 6% of Si's, and 10% of H's). ", "in_order": [{"state": "the surface before the step", "is": "a minimum", "lengths_Å": {"Si159–H160": 1.49}, "stiff_vibrations_per_cm": [2146, 3296], "bonded_neighbours_Å": {"Si159": "H160 1.49, N134 1.71, N171 1.72, N162 1.72", "H160": "Si159 1.49"}, "bader_charges_e": {"Si159": 2.99, "H160": -0.68}, "gap_eV": {"r²SCAN+rVV10": 3.73, "HSE06-D3(BJ)": 4.17}, "band_edges_from_the_vacuum_eV": {"r²SCAN+rVV10": {"highest_filled": -4.39, "lowest_empty": -0.66}, "HSE06-D3(BJ)": {"highest_filled": -5.0, "lowest_empty": -0.83}}, "dipole_e_Å": 0.63}, {"state": "the arriving gas", "is": "a molecule of NH₂", "stiff_vibrations_per_cm": [1527, 3339, 3430], "bonded_neighbours_Å": {"N179": "H180 1.03, H181 1.03"}, "bader_charges_e": {"N179": -0.76}, "moments_muB": {"molecule": 1.0, "N179": 0.86}, "homo_lumo_gap_eV": {"r²SCAN+rVV10": 3.94, "HSE06-D3(BJ)": 5.16}}, {"state": "the adsorbed complex", "is": "a minimum off the path, the lowest that was found with the gas whole, which may lie at another site", "energy_eV": -0.61, "lengths_Å": {"N179–Si159": 1.74, "H180–Si159": 2.37}, "stiff_vibrations_per_cm": [1577, 1972, 3457, 3517, 3613], "bonded_neighbours_Å": {"Si159": "H160 1.53, N134 1.73, N179 1.74, N162 1.82, N171 1.97", "N179": "H180 1.01, H181 1.01, Si159 1.74", "H180": "N179 1.01"}, "bader_charges_e": {"Si159": 3.05, "N179": -1.63, "H180": 0.42, "sum over the atoms from the gas": -0.78}, "moments_muB": {"cell": 1.0, "N171": 0.49, "N162": 0.37}, "gap_eV": {"r²SCAN+rVV10": 1.15, "HSE06-D3(BJ)": 2.04}, "dipole_e_Å": 0.89}, {"state": "the surface after the step", "is": "a minimum", "lengths_Å": {"Si159–N179": 1.73}, "stiff_vibrations_per_cm": [1583, 3308, 3394, 3557], "bonded_neighbours_Å": {"Si159": "N134 1.71, N179 1.73, N162 1.73, N171 1.73", "N179": "H181 1.01, H180 1.02, Si159 1.73"}, "bader_charges_e": {"Si159": 3.09, "N179": -1.66}, "gap_eV": {"r²SCAN+rVV10": 3.72, "HSE06-D3(BJ)": 4.19}, "band_edges_from_the_vacuum_eV": {"r²SCAN+rVV10": {"highest_filled": -4.44, "lowest_empty": -0.72}, "HSE06-D3(BJ)": {"highest_filled": -5.05, "lowest_empty": -0.86}}, "dipole_e_Å": 0.59}, {"state": "the leaving gas", "is": "an atom of H", "bonded_neighbours_Å": {"H160": "none"}, "bader_charges_e": {"H160": 0.0}, "moments_muB": {"molecule": 1.0, "H160": 1.0}}]}, "structures": {"about": "Positions in Å of the reacting groups and the atoms that hold them, with the vacuum along +z. The slab is periodic in its plane, so two bonded atoms may be printed a cell apart. The minima and saddles are r²SCAN+rVV10's.", "the surface before the step": "N134 2.00 8.93 14.43; Si159 1.78 9.35 16.07; H160 1.97 10.83 16.20; N162 0.24 9.09 16.78; N171 2.89 8.38 16.97", "the surface after the step": "N134 2.00 8.94 14.44; Si159 1.80 9.27 16.11; N162 0.23 9.01 16.80; N171 2.81 8.12 16.92; N179 2.13 10.95 16.35; H180 2.94 11.30 15.84; H181 2.19 11.25 17.31"}, "notes_on_the_results": {"doubts": ["In the adsorbed complex the surface's own atoms have moments of 1.1 μB in all, where they had almost none. So an electron has already passed, or a bond has opened, and any value that counts from that state isn't from the unreacted gas.", "One of the potential's lowest adsorbed complexes reacted as DFT relaxed it, by this step or another, so there may be a way with no barrier, or a deeper well before the saddle."]}, "run_times": ["search for the lowest product with the learned potential PET-MAD and D3(BJ), 2 runs (181 to 188 atoms): 720 to 890 s each on 16 vCPUs (AMD EPYC, Intel Xeon).", "first guesses at the step's saddles with the learned potential PET-MAD and D3(BJ) (188 atoms): 1,557 s on 16 vCPUs (AMD EPYC).", "relaxations with a learned potential, and not DFT (178 atoms): 83 s on one shared H100.", "checks of the proposed structures with the learned potential PET-MAD and D3(BJ) (188 atoms): 131 s on 8 vCPUs (AMD EPYC).", "r²SCAN+rVV10 relaxation in VASP, with the learned potential PET-MAD choosing the steps (159 atoms): 1,488 s on 16 vCPUs (AMD EPYC).", "r²SCAN+rVV10 single point in VASP, after a rough start in RPBE, 16 runs (159 to 181 atoms): 283 to 2,666 s each on 32 vCPUs (AMD EPYC, Intel Xeon).", "r²SCAN+rVV10 relaxation of a molecule in VASP, with the learned potential PET-MAD choosing the steps, 3 runs (1 to 29 atoms): 104 to 1,168 s each on 8 vCPUs (AMD EPYC, Intel Xeon).", "r²SCAN+rVV10 single point of a molecule in VASP, after a rough start in RPBE, 3 runs (1 to 29 atoms): 142 to 290 s each on 8 vCPUs (AMD EPYC, Intel Xeon).", "r²SCAN+rVV10 relaxation in VASP, with the learned potential PET-MAD choosing the steps, 12 runs (178 to 181 atoms): 566 to 5,194 s each on 32 vCPUs (AMD EPYC, Intel Xeon).", "search for the step's paths with the learned potential PET-MAD and D3(BJ) (181 atoms): 5,064 s on 16 vCPUs (Intel Xeon).", "r²SCAN+rVV10 search for saddles and their ends in VASP, with the learned potential PET-MAD choosing the steps, 2 runs (181 atoms): 86,443 to 86,827 s each on 32 vCPUs (AMD EPYC).", "rev-vdW-DF2 single point of a molecule in VASP, after a rough start in RPBE, 2 runs (1 to 3 atoms): 63 to 164 s each on 8 vCPUs (AMD EPYC, Intel Xeon).", "RPBE single point of a molecule in VASP, after a rough start in RPBE, 2 runs (1 to 3 atoms): 33 to 84 s each on 8 vCPUs (AMD EPYC, Intel Xeon).", "HSE06-D3(BJ) single point of a molecule in VASP, after a rough start in RPBE, 2 runs (1 to 3 atoms): 40 to 76 s each on 8 vCPUs (AMD EPYC, Intel Xeon).", "rev-vdW-DF2 single point in VASP, after a rough start in RPBE, 5 runs (178 to 181 atoms): 270 to 595 s each on 16 vCPUs (AMD EPYC, Intel Xeon).", "RPBE single point in VASP, after a rough start in RPBE, 5 runs (178 to 181 atoms): 225 to 486 s each on 16 vCPUs (AMD EPYC, Intel Xeon).", "HSE06-D3(BJ) single point in VASP, after a rough start in RPBE, 5 runs (178 to 181 atoms): 329 to 1,289 s each on 32 vCPUs (AMD EPYC, Intel Xeon).", "r²SCAN+rVV10 force constants by finite differences in VASP, 5 runs (178 to 181 atoms): 4,307 to 9,299 s each on 32 vCPUs (AMD EPYC, Intel Xeon).", "r²SCAN+rVV10 force constants by finite differences in VASP, 2 runs (1 to 3 atoms): 332 to 2,277 s each on 8 vCPUs (AMD EPYC).", "r²SCAN+rVV10 relaxation in VASP, by a preconditioned L-BFGS, 3 runs (180 atoms): 3,560 to 3,876 s each on 32 vCPUs (AMD EPYC)."]}